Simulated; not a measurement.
{"formula": "KPd2O3", "space_group": "R-3m", "property": "Seebeck coefficient against doping and temperature", "of": {"carriers": "holes"}, "method": {"name": "Boltzmann equation at a constant relaxation time, on HSE06's bands with spin–orbit coupling, as our own script fitted them to its levels and r²SCAN's", "program": "The DFT code and BoltzTraP2 26.3.1", "known_error": "In our tests on 16 doped crystals with gaps under 1 eV in r²SCAN, it missed 66 measured coefficients by 20 μV/K in the median, and nine in ten by under 70."}, "notes": ["BoltzTraP2 interpolated the bands from 138 k-points that symmetry leaves distinct, and misses further points near the edges by about 1 meV.", "Each mass is that of one parabolic band with as many holes and the same conductivity or Seebeck coefficient.", "While one sign of carrier conducts, the coefficient depends on how the relaxation time changes with energy, and not on its length. The second set of values has scattering in proportion to the density of states, which in doped crystals missed measurements by more, nearly always falling short, and sometimes had the wrong sign.", "Doping only moves the Fermi level in the static crystal's bands, which is crude at 10²¹ per cm³. Phonon drag and polarons are left out, and whether the crystal can be so doped or so heated isn't calculated."], "caution": "Some of these results are doubtful; see the notes after them.", "structure": {"cell": {"a": 6.127, "c": 18.382}, "sites": [["K", "6c", 0, 0, 0.1706], ["Pd", "3a", 0, 0, 0], ["Pd", "9e", 0.5, 0, 0], ["O", "18h", 0.1668, 0.8332, 0.7213]], "relaxed_in": "r²SCAN", "starting_structure": "a measured one from the Crystallography Open Database"}, "values": {"net_doping_per_cm3": [1e+18, 1e+19, 1e+20, 1e+21], "seebeck_coefficient_microvolt_per_K": {"300 K": [588, 390, 194, 49], "600 K": [670, 471, 276, 114], "900 K": [731, 534, 338, 162]}, "seebeck_coefficient_with_scattering_by_density_of_states_microvolt_per_K": {"300 K": [557, 359, 164, 7], "600 K": [624, 426, 229, 55], "900 K": [681, 483, 286, 115]}, "seebeck_coefficient_by_axis_microvolt_per_K": {"a": {"300 K": [588, 390, 194, 49], "600 K": [670, 471, 276, 114], "900 K": [731, 534, 338, 162]}, "c": {"300 K": [545, 347, 158, 38], "600 K": [639, 441, 248, 97], "900 K": [703, 512, 318, 153]}}, "conductivity_over_relaxation_time_1e18_per_ohm_m_s": {"300 K": [0.019, 0.19, 1.8, 10], "600 K": [0.014, 0.14, 1.3, 9.5], "900 K": [0.011, 0.11, 1.0, 8.6]}, "conductivity_over_relaxation_time_by_axis_1e18_per_ohm_m_s": {"a": {"300 K": [0.029, 0.29, 2.7, 16], "600 K": [0.02, 0.2, 2.0, 14], "900 K": [0.016, 0.16, 1.6, 13]}, "c": {"300 K": [7.2e-05, 0.0007, 0.0057, 0.023], "600 K": [3.8e-05, 0.00038, 0.0035, 0.021], "900 K": [2.6e-05, 0.00026, 0.0025, 0.019]}}, "undoped_seebeck_coefficient_microvolt_per_K": {"900 K": 230}, "undoped_seebeck_coefficient_with_scattering_by_density_of_states_microvolt_per_K": {"900 K": 691}, "undoped_seebeck_coefficient_by_axis_microvolt_per_K": {"a": {"900 K": 234}, "c": {"900 K": -812}}, "undoped_conductivity_over_relaxation_time_1e18_per_ohm_m_s": {"900 K": 0.00038}, "undoped_conductivity_over_relaxation_time_by_axis_1e18_per_ohm_m_s": {"a": {"900 K": 0.00056}, "c": {"900 K": 4.4e-06}}, "undoped_carriers_of_each_sign_per_cm3": {"900 K": 2.2e+16}, "fermi_level_below_the_valence_band_top_eV": {"300 K": [-0.12, -0.06, 0.0, 0.13], "600 K": [-0.3, -0.18, -0.06, 0.11], "900 K": [-0.5, -0.32, -0.14, 0.07]}, "conductivity_mass_in_electron_masses": {"300 K": [1.5, 1.5, 1.6, 2.7], "600 K": [2.1, 2.1, 2.2, 3.0], "900 K": [2.7, 2.7, 2.7, 3.3]}, "seebeck_mass_in_electron_masses": {"300 K": [2.1, 2.1, 2.0, 1.6], "600 K": [2.0, 2.0, 1.9, 2.1], "900 K": [2.1, 2.1, 2.1, 2.3]}, "highest_power_factor_over_relaxation_time_1e10_W_per_m_K2_s": {"300 K": 6.8, "600 K": 13, "900 K": 23}, "doping_at_that_power_factor_per_cm3": {"300 K": 1e+20, "600 K": 4e+20, "900 K": 1e+21}, "seebeck_coefficient_at_that_power_factor_microvolt_per_K": {"300 K": 178, "600 K": 166, "900 K": 162}, "gap_of_these_bands_eV": 1.71}, "ground_state": {"method": "r²SCAN", "program": "dft", "energy_above_hull_meV_per_atom": 0, "magnetic_order": "none"}, "notes_on_the_results": {"notes": ["The bands are r²SCAN's, corrected by a fit to HSE06's own levels at 35 k-points. Near the edges the fit misses a point that is left out of it by about 2 meV, on average.", "The bands have a gap of 1.71 eV, against a gap of 0.54 eV in r²SCAN with spin–orbit coupling.", "Within 0.3 eV of their top, the valence bands have maxima at Γ (one valley) and at Γ (one valley, 0.23 eV lower).", "The undoped values hang on the gap, and the coefficient above all on the assumption that electrons and holes have the same relaxation time. At 900 K they hold only for a perfect crystal, since a real one's defects can outnumber so few carriers. At 900 K the coefficient can be tens of μV/K off, since the sums count no state over 18 kT from the Fermi level. At 300 and 600 K the gap is too wide for the sums to give them.", "The values without an axis are for grains of all orientations side by side. It can conduct under 5% as well along c as it does at best, so the coefficient there is of little use.", "The highest power factor is sought among the dopings of 10¹⁷ to 10²¹ per cm³ that give the coefficient the carriers' own sign, and leave the Fermi level within 0.5 eV of the gap. At 900 K it is still rising at one of those limits.", "The remaining notes are on the crystal's structure and ground state.", "In our tests on compounds of Rh, Ir, Pd, Pt or Au with oxygen or a halogen, so narrow a gap in r²SCAN was typically 45 to 65% narrower than HSE06's, which may itself be too wide."]}, "run_times": {"this_property": ["r²SCAN+SOC single point with band energies, 6 runs (12 atoms, 108 k-points): from 10 s (bands at 3 k-points) to 23 s (bands at 67 k-points) on 16 vCPUs (AMD EPYC), summing to 91 s.", "Gaussian-process model of a hybrid's correction to the bands, 3 runs: 1 to 2 s each on 4 vCPUs (AMD EPYC), summing to 5 s.", "HSE06+SOC single point with band energies, 2 runs (12 atoms, 25 k-points, light settings): 1.7 min (bands at 12 k-points) and 2.1 min (bands at 18 k-points) on 16 vCPUs (AMD EPYC).", "BoltzTraP2, band interpolation and Boltzmann transport (12 atoms, 6 bands, 138 irreducible k-points): 5 s on 4 vCPUs (AMD EPYC).", "BoltzTraP2, band interpolation and search for valleys (12 atoms, 6 bands, 138 irreducible k-points): 3 s on 4 vCPUs (AMD EPYC).", "Together these used 86 vCPU-minutes."]}}